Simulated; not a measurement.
{"material": "amorphous Sn₁₁Te₈₉", "family": "infrared chalcogenide glasses", "design": {"base": "Te", "second": "Sn", "second_percent": 11, "third": null, "third_percent": 0, "fourth": null, "fourth_percent": 0}, "nominal_atomic_percent": {"Sn": 11.0, "Te": 89.0}, "method": "One cell of this glass, which learned potentials quenched from the melt and DFT then relaxed. One cell's values scatter about the glass's. The melts were cooled under a load, which was chosen to bring six trial glasses near their measured densities. So fast a quench leaves more disorder than a real glass has, and the composition may really crystallise or unmix. VASP then calculated the cells in r²SCAN+rVV10 at one k-point, without spin. A cell counts as relaxed if no force is over 0.15 eV/Å. A learned potential proposes how the ions follow a strain or a field, and directions in which it slides are pinned. That can leave one cell's modulus a fifth too high. The moduli are Voigt's averages, an upper bound. Neighbours are counted within 0.4 Å of the sum of their covalent radii but not across four-membered rings, and their means are over the atoms. The mean bond length averages each kind of bond's median. The formation energy is from the elements' crystals and molecules, whose runs had their own cutoff and k-meshes, with no correction. The electrons' responses are plain r²SCAN's. The spectrum is of independent electrons on a finer mesh, with the empty bands raised by HSE06's shift. Tauc's line is fitted where α is 100,000 to 400,000 per cm. The index is at 1550 nm, from that spectrum alone. The index leaves out the defects' absorption, below the Tauc gap or under 0.25 eV in r²SCAN. A nearly gapless cell's index can be a fifth from the others'.", "check_against_measurements": {"summary": "Against measurements on chalcogenide films and glasses, this method's mean error, and its root-mean-square error in a change, were: density 3% low and 4% (32 cases, and 1 with no value); Young's modulus 14% low and 20% (32 cases); index 7% high and 11% (18 cases); dielectric constant κ 4% high and 24% (8 cases, and 2 with no value); Tauc gap 22% low and 29% (27 cases). Over amorphous materials of all sorts, they were 1% high and 2% for 50 bond lengths, and 1% high and 13% for 53 coordination numbers. Between like materials the Tauc gap did no better than predicting no change. There were too few cases to judge dielectric constant κ. No formation energy or thermal conductivity was compared.", "properties": {"density": {"bar": "met", "least_change_taken_as_resolved": "10%"}, "Young's modulus": {"bar": "missed, with an error in a change of 20%, against a bar of 13% and 44% for predicting no change", "least_change_taken_as_resolved": "22%"}, "refractive index": {"bar": "missed, with an error in a change of 11%, against a bar of 3.5% and 22% for predicting no change", "least_change_taken_as_resolved": "13%"}, "mean bond length": {"bar": "missed, with an error in a change of 2.7% among films, against a bar of 2% and 22% for predicting no change", "least_change_taken_as_resolved": "4%"}, "mean coordination number": {"bar": "missed, with an error in a change of 13% (15% among films), against a bar of 10% and 69% for predicting no change", "least_change_taken_as_resolved": "17%"}}, "failed": {"Tauc gap, between like materials": "an error in a change of 29%, against a bar of 9% and 24% for predicting no change"}}, "atoms_in_the_cell": {"Sn": 11, "Te": 89}, "density_g_per_cm3": 5.822, "youngs_modulus_gpa": 19.762, "mean_coordination": 2.5, "mean_bond_length_angstrom": 2.888, "formation_energy_ev_per_atom": 0.056, "refractive_index": 5.275, "bulk_modulus_gpa": 14.842, "shear_modulus_gpa": 7.731, "electronic_dielectric_constant": 22.504, "hse06_gap_between_levels_at_gamma_ev": 0.664, "failures": [], "structure_from_the_learned_potential": {"cubic_cell_side_angstrom": 15.181, "positions_angstrom": {"Sn": [[4.944, 9.487, 1.042], [13.192, 12.996, 7.221], [8.972, 4.801, 2.744], [7.228, 14.84, 14.509], [2.746, 11.246, 6.674], [12.179, 11.709, 13.63], [5.937, 2.975, 12.676], [6.361, 8.695, 7.333], [1.865, 15.059, 7.428], [8.687, 9.984, 11.535], [1.058, 14.009, 3.397]], "Te": [[1.873, 11.257, 2.403], [11.703, 1.63, 7.969], [9.393, 0.43, 8.777], [9.636, 3.219, 4.92], [11.484, 0.002, 4.365], [0.463, 1.358, 9.565], [3.949, 6.898, 2.832], [0.191, 12.819, 14.462], [14.665, 0.472, 5.528], [7.782, 0.926, 11.862], [13.256, 5.922, 8.452], [9.475, 9.798, 6.148], [4.519, 9.375, 5.023], [10.851, 10.2, 1.943], [11.259, 6.135, 1.852], [10.58, 12.509, 5.285], [5.194, 11.654, 8.38], [11.476, 13.705, 0.74], [6.649, 6.386, 13.896], [3.376, 13.845, 5.223], [6.331, 11.677, 5.38], [12.143, 3.217, 10.247], [7.572, 7.992, 0.779], [4.77, 1.373, 0.339], [5.829, 13.736, 2.006], [5.178, 2.964, 3.603], [8.537, 11.321, 8.749], [8.565, 12.237, 14.749], [12.114, 3.885, 0.411], [14.653, 6.135, 2.626], [13.404, 2.538, 2.455], [9.728, 0.976, 0.565], [13.632, 10.704, 11.136], [13.854, 12.308, 4.357], [6.365, 10.678, 13.382], [2.497, 10.736, 10.747], [1.758, 6.636, 6.32], [2.53, 3.15, 4.649], [8.926, 4.914, 13.298], [0.543, 10.249, 4.721], [14.78, 6.673, 10.63], [1.508, 7.746, 1.69], [11.63, 8.264, 7.706], [11.788, 1.392, 12.352], [9.685, 5.564, 6.447], [5.406, 3.912, 10.015], [3.513, 2.622, 7.234], [9.605, 6.128, 10.669], [0.761, 12.56, 8.497], [6.931, 5.8, 6.365], [6.258, 14.136, 10.112], [7.305, 7.547, 10.358], [3.733, 0.849, 12.86], [4.176, 4.442, 1.389], [13.47, 5.384, 12.739], [7.284, 11.435, 2.658], [10.934, 12.578, 9.368], [10.508, 8.967, 13.757], [2.198, 4.251, 13.431], [4.107, 7.091, 8.432], [13.577, 10.308, 1.39], [13.893, 8.208, 14.75], [14.616, 3.259, 5.809], [0.459, 9.512, 12.766], [8.179, 13.941, 5.937], [14.252, 6.544, 5.372], [0.581, 14.577, 12.324], [9.784, 12.749, 12.142], [14.97, 3.001, 12.925], [7.85, 3.308, 0.708], [7.572, 2.475, 8.009], [0.961, 3.297, 1.812], [11.043, 8.464, 4.064], [13.813, 10.028, 7.608], [5.9, 1.048, 6.27], [1.979, 0.698, 1.233], [0.97, 3.786, 8.308], [3.038, 5.211, 10.943], [1.8, 8.683, 8.413], [3.271, 7.979, 14.134], [4.891, 13.335, 12.952], [4.445, 8.999, 11.784], [13.103, 14.287, 11.521], [14.108, 14.839, 0.799], [3.739, 12.811, 0.363], [3.755, 0.224, 9.82], [11.478, 8.539, 11.145], [7.131, 6.789, 3.508], [8.843, 0.209, 3.334]]}}, "structure_relaxed_by_dft": {"cubic_cell_side_angstrom": 15.343, "positions_angstrom": {"Sn": [[4.921, 9.616, 1.404], [13.305, 12.804, 7.142], [9.164, 4.986, 2.7], [7.146, 15.022, 14.731], [2.786, 11.326, 6.751], [12.247, 11.937, 13.532], [5.75, 3.159, 12.999], [6.294, 8.828, 7.441], [1.723, 15.215, 7.508], [8.652, 10.456, 11.429], [1.142, 14.213, 3.675]], "Te": [[2.112, 11.551, 2.484], [11.783, 1.665, 8.034], [9.406, 0.587, 8.971], [10.023, 3.555, 4.948], [12.023, 14.641, 3.767], [0.716, 1.343, 9.824], [3.86, 6.924, 2.937], [15.332, 12.732, 14.725], [15.193, 0.796, 5.524], [7.694, 1.105, 12.181], [12.973, 5.798, 8.35], [9.416, 9.741, 6.065], [4.634, 9.465, 5.087], [11.2, 10.347, 2.056], [11.268, 6.248, 1.321], [10.684, 12.468, 5.048], [5.2, 11.852, 8.301], [11.51, 13.872, 1.059], [6.587, 6.612, 14.019], [3.412, 13.961, 5.412], [6.432, 11.764, 5.342], [12.372, 3.117, 10.369], [7.564, 8.177, 0.753], [4.92, 1.367, 0.448], [6.151, 14.063, 2.138], [5.301, 3.054, 3.734], [8.453, 11.772, 8.721], [8.664, 12.487, 14.737], [12.216, 3.883, 0.273], [14.981, 5.928, 2.696], [13.455, 2.622, 2.419], [9.41, 1.157, 0.614], [13.808, 10.534, 11.35], [14.145, 12.438, 4.276], [6.528, 10.89, 13.356], [2.629, 10.774, 10.841], [1.443, 6.75, 6.374], [2.705, 2.615, 4.788], [8.764, 4.925, 13.472], [0.895, 10.38, 4.706], [14.772, 6.489, 10.306], [1.514, 7.661, 1.566], [11.068, 9.006, 8.291], [12.059, 1.149, 12.335], [9.844, 5.846, 6.502], [5.337, 4.06, 10.259], [3.764, 2.304, 7.36], [9.845, 5.958, 10.997], [0.761, 12.671, 8.462], [7.062, 5.951, 6.349], [6.413, 14.602, 10.474], [8.083, 7.865, 10.059], [3.666, 0.87, 13.146], [4.117, 4.412, 1.576], [13.821, 5.236, 12.679], [7.434, 11.581, 2.606], [10.892, 12.932, 9.327], [10.395, 9.276, 13.48], [2.327, 4.43, 13.754], [4.065, 7.164, 8.568], [13.911, 10.158, 1.602], [14.139, 8.22, 14.928], [14.3, 3.665, 6.9], [0.542, 9.506, 13.016], [8.455, 14.038, 5.924], [14.342, 7.218, 5.055], [0.631, 14.226, 12.475], [9.862, 13.136, 12.116], [0.069, 2.996, 13.059], [7.692, 3.414, 0.885], [7.708, 2.669, 8.188], [0.914, 3.098, 2.015], [10.868, 8.347, 4.021], [13.521, 9.863, 7.319], [6.178, 1.102, 6.397], [1.827, 0.458, 1.332], [1.14, 3.805, 8.573], [3.162, 5.561, 11.349], [1.859, 8.83, 8.47], [3.449, 8.223, 14.353], [4.827, 13.533, 13.115], [4.576, 9.09, 11.897], [13.439, 14.28, 11.362], [14.231, 14.914, 0.764], [4.059, 12.734, 0.397], [3.781, 0.32, 10.138], [12.051, 8.156, 11.51], [7.202, 6.871, 3.502], [8.538, 0.142, 3.399]]}}, "run_times": ["melt and quench on a learned NEP in LAMMPS, and an anneal on PET-MAD-S 1.6, 6 runs (100 atoms): 614 to 825 s each on 4 vCPUs (Intel Xeon).", "r²SCAN+rVV10 relaxation in VASP, 6 runs (100 atoms): 725 to 2,831 s each on 16 vCPUs (AMD EPYC, Intel Xeon).", "r²SCAN response to a field in VASP, with no result, 3 runs: 128 to 144 s each on 16 vCPUs (AMD EPYC).", "r²SCAN+rVV10 elastic constants in VASP, 6 runs (100 atoms): 1,142 to 2,192 s each on 16 vCPUs (AMD EPYC).", "HSE06 levels in VASP, 4 runs (100 atoms): 187 to 392 s each on 16 vCPUs (AMD EPYC).", "r²SCAN optical spectrum in VASP, 4 runs (100 atoms): 408 to 1,029 s each on 16 vCPUs (AMD EPYC, Intel Xeon).", "r²SCAN response to a field in VASP (100 atoms): 5,621 s on 16 vCPUs (AMD EPYC).", "r²SCAN+rVV10 force constants in VASP (100 atoms): 1,184 s on 16 vCPUs (AMD EPYC)."]}